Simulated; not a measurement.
{"formula": "CoRuO4", "space_group": "Pnc2", "property": "magnetic ground state among collinear orders", "method": {"name": "r²SCAN+U (U = 2.3 eV on Co)", "program": "dft", "known_error": "On oxides and halides with a U in our tests, it told rightly whether a magnet has a net moment or is an antiferromagnet in 158 of 184, missed measured ordered moments by 0.3 μB on average, and gave an order to 10 of 11 that really have none. Its competing phases and elements may have used any of our builds. Put on one zero, their energies agreed within 0.13 meV per atom in nine of ten, but about one magnetic run in fifty ended in another state."}, "notes": ["The moments are spins alone, and a site's is that within a sphere whose radius is about 0.4 of its atom's shortest bond. That holds only a third to three quarters of a 4d or 5d ion's spin.", "A label such as O1 counts that element's sites, in the structure's order."], "caution": "Some of these results are doubtful; see the notes after them.", "structure": {"cell": {"a": 5.019, "b": 4.383, "c": 5.545}, "sites": [["Co", "2a", 0, 0, 0], ["Ru", "2b", 0.5, 0, 0.3024], ["O", "4c", 0.1825, 0.2261, 0.2719], ["O", "4c", 0.3444, 0.7452, 0.5386]], "relaxed_in": "r²SCAN+U (U = 2.3 eV on Co)", "starting_structure": "a calculated one from the Alexandria database"}, "values": {"magnetic_order": "antiferromagnetic", "kind_of_order_is_decided_in_this_method": true, "net_moment_μB_per_formula_unit": 0.0, "site_moments_μB": {"Co": [2.39, -2.39], "Ru": [0.92, -0.92], "O1": [0.06, -0.06]}, "list_of_orders": [{"order": "the ground state's order (spins opposed in none of the Co–Ru pairs at 3.03 Å, all at 3.50 Å, all of the Ru–Ru pairs at 3.53 Å and none of the Co–Co pairs at 5.03 Å)", "energy_meV_per_magnetic_atom": -18.5}, {"order": "spins opposed in half of the Co–Ru pairs at 3.03 Å, half at 3.50 Å, all of the Ru–Ru pairs at 3.53 Å and all of the Co–Co pairs at 5.03 Å", "energy_meV_per_magnetic_atom": -0.4}, {"order": "spins opposed in half of the Co–Ru pairs at 3.03 Å, half at 3.50 Å, all of the Ru–Ru pairs at 3.53 Å and none of the Co–Co pairs at 5.03 Å", "energy_meV_per_magnetic_atom": -0.2}, {"order": "parallel spins on Co with Ru opposed", "energy_meV_per_magnetic_atom": 0}, {"order": "spins opposed in all of the Co–Ru pairs at 3.03 Å, half at 3.50 Å, half of the Ru–Ru pairs at 3.53 Å and none of the Co–Co pairs at 5.03 Å (0.7 μB on Ru)", "energy_meV_per_magnetic_atom": 40}]}, "ground_state": {"method": "r²SCAN+U", "program": "dft", "energy_above_hull_meV_per_atom": 63}, "notes_on_the_results": {"notes": ["By their coarse meshes of k-points, the list's energies can be several meV off.", "Another structure of this formula, one from our own calculations in space group Cmmm, lies 34 meV per atom below the crystal.", "Spins are parallel out to 3.02 Å, and opposed in all of the Co–Ru pairs at 3.51 Å and in all of the Co–Co pairs at 3.53 Å. The spins form alternating (010) layers, 2.2 Å apart.", "This is the lowest state found from 20 collinear starts. The list's distances and energies, per Co or Ru atom, are from rougher runs with fewer k-points, on the structure relaxed from parallel spins. With the two compared states relaxed and with the full k-points, this state lies 19.4 meV per Co or Ru atom below the state whose large Co spins are parallel. The list leaves out further states, from +15.9 up.", "The electrons with a U may settle in several states, and this is the lowest that a search found in this cell.", "The crystal comes out as a metal with its U, which suits insulators: a U favours moments, and an order of charges or orbitals that would open a gap can be missed.", "The ground state leaves out spin–orbit coupling, which is strong on Ru, and can change or remove the moments, and with them the order and any gap."]}}